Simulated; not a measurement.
{"formula": "MoO(P2O7)", "space_group": "C2/m", "property": "lattice thermal conductivity", "of": {"temperature_K": 300}, "method": {"name": "the phonons' Boltzmann equation with three-phonon, four-phonon and isotope scattering, and wave-like tunnelling between branches, on forces from r²SCAN+rVV10", "program": "The DFT code, phono3py 4.13 and FourPhonon 1.3, with our own scripts for the force constants", "known_error": "In our test of r²SCAN+rVV10 near 300 K on 14 crystals of layers or chains, and none of molecules, it was typically a factor of 1.4 from the measured value, and mostly too high."}, "notes": ["The crystal is taken as perfectly ordered, and any mixing of its elements on one kind of site, as in a solid solution, would usually lower the conductivity, and greatly if their masses differ widely.", "The conductivity is a mean over directions, for the perfect lattice as it is at 0 K, whether or not that survives to this temperature.", "The force constants were fitted to the forces in 70 randomly displaced supercells, with Born charges found by perturbation theory with r²SCAN.", "Across weak bonds the value is the least sure: in three layered crystals, other random supercells moved it by 11 to 24%, and the ratio of the best direction to the worst by up to 37%.", "The strongest bonds set the cubic forces' share, which says little of a loosely held atom.", "The carriers' medians are weighted by the heat that each mode carries, and that of the free path needn't be the product of the other two. These medians follow whichever modes still carry the heat, so more scattering can raise them.", "The carriers' speed along a direction is only its part that way, and the figures that name no direction are of the mean.", "Branches are counted from the lowest at each wavevector.", "The phonons' mesh has 378 wavevectors, and a listed mode's share of the heat is that of all its equivalent wavevectors together. The modes nearest Γ also stand for the longer waves that the mesh misses, so their shares, and those of the lowest frequencies, depend on the mesh. The four-phonon rates are sampled at random, so the lifetime and share of a mode that is scattered mostly that way can be far off.", "Tunnelling between branches is in the conductivity, and is left out of the shares of the heat and of the medians.", "An element's sites are numbered in the order in which the structure lists them.", "Wavevectors q are in the reciprocal axes of the conventional cell.", "The remaining notes are on the crystal's structure and ground state.", "The gap in r²SCAN+rVV10 is typically 20 to 30% too narrow, by our tests."], "structure": {"cell": {"a": 15.203, "b": 5.151, "c": 6.902, "beta": 102.74}, "sites": [["Mo", "4i", 0.0976, 0, 0.2933], ["P", "4i", 0.3371, 0, 0.9534], ["P", "4i", 0.3421, 0, 0.3881], ["O", "4i", 0.0144, 0, 0.7583], ["O", "4i", 0.2392, 0, 0.8815], ["O", "4i", 0.2428, 0, 0.3633], ["O", "4i", 0.3747, 0, 0.1876], ["O", "8j", 0.1106, 0.2649, 0.1085], ["O", "8j", 0.1111, 0.2623, 0.5003]], "relaxed_in": "r²SCAN+rVV10", "starting_structure": "a guess, made by putting other elements into another crystal's structure, and relaxing or resizing it with learned potentials"}, "values": {"conductivity_W_per_m_K": 5.1, "conductivity_by_axis_W_per_m_K": {"a": 1.6, "b": 8.0, "c": 6.0}, "principal_conductivities_W_per_m_K": [1.3, 6.1, 8.0], "isotopically_pure_conductivity_W_per_m_K": 5.1, "conductivity_in_100_nm_grains_W_per_m_K": 3.9, "conductivity_by_axis_within_one_100_nm_grain_W_per_m_K": {"a": 1.0, "b": 6.3, "c": 4.5}, "frequency_below_which_heat_is_carried_in_100_nm_grains_cm-1": {"50%": 91, "90%": 414}, "percent_of_heat_by_the_lowest_three_branches_in_100_nm_grains": 49, "lattice_thermal_diffusivity_mm2_per_s": 2.3, "isochoric_heat_capacity_MJ_per_m3_K": 2.21, "heat_carriers": {"median_free_path_nm": 20, "median_speed_km_per_s": 3.1, "median_lifetime_ps": 6.9, "percent_of_heat_capacity_that_carries_half_the_heat": 1.2}, "heat_carriers_along_the_best_direction": {"median_speed_km_per_s": 2.8, "median_lifetime_ps": 4.2, "percent_of_heat_capacity_that_carries_half_the_heat": 1.2}, "heat_carriers_along_the_worst_direction": {"median_speed_km_per_s": 2.4, "median_lifetime_ps": 23, "percent_of_heat_capacity_that_carries_half_the_heat": 0.06}, "frequency_below_which_heat_is_carried_cm-1": {"50%": 72, "90%": 358}, "percent_of_heat_by_frequency_cm-1": {"0 to 50": 27, "50 to 100": 37, "100 to 150": 11, "150 to 200": 5, "200 to 250": 2, "250 to 300": 3, "300 to 350": 4, "350 to 400": 2, "400 to 450": 2, "450 to 500": 3, "over 500": 4}, "percent_of_heat_by_branch": {"1": 18, "2": 23, "3": 19, "4": 4, "5": 3, "6": 2, "7 to 66": 30}, "modes_that_carry_the_most_heat": [{"branch": 3, "at": "q = (0, 0, 1/7)", "equivalent_wavevectors": 2, "frequency_cm-1": 60, "speed_km_per_s": 8.2, "lifetime_ps": 15, "percent_of_heat": 3.2}, {"branch": 3, "at": "q = (1/3, 0, −1/7)", "equivalent_wavevectors": 2, "frequency_cm-1": 65, "speed_km_per_s": 8.0, "lifetime_ps": 15, "percent_of_heat": 3.1}, {"branch": 3, "at": "q = (1/3, 1/9, 0)", "equivalent_wavevectors": 4, "frequency_cm-1": 62, "speed_km_per_s": 6.5, "lifetime_ps": 10.0, "percent_of_heat": 2.4}, {"branch": 2, "at": "q = (0, 1/9, 1/7)", "equivalent_wavevectors": 4, "frequency_cm-1": 45, "speed_km_per_s": 4.1, "lifetime_ps": 25, "percent_of_heat": 2.3}, {"branch": 2, "at": "q = (0, 1/9, 0)", "equivalent_wavevectors": 2, "frequency_cm-1": 36, "speed_km_per_s": 5.1, "lifetime_ps": 26, "percent_of_heat": 2.3}, {"branch": 3, "at": "q = (0, 1/9, 0)", "equivalent_wavevectors": 2, "frequency_cm-1": 57, "speed_km_per_s": 7.0, "lifetime_ps": 13, "percent_of_heat": 2.0}, {"branch": 2, "at": "q = (1/3, 1/9, 0)", "equivalent_wavevectors": 4, "frequency_cm-1": 42, "speed_km_per_s": 4.4, "lifetime_ps": 17, "percent_of_heat": 1.9}, {"branch": 2, "at": "q = (1/3, 1/9, −1/7)", "equivalent_wavevectors": 4, "frequency_cm-1": 48, "speed_km_per_s": 3.9, "lifetime_ps": 22, "percent_of_heat": 1.8}], "heat_capacity_weighted_anharmonic_linewidth_percent_of_frequency": 2.1, "cubic_forces_at_classical_thermal_displacements_percent_of_harmonic": 13, "four_phonon_percent_of_heat_carrying_phonons_scattering": 20, "tunnelling_percent_of_conductivity": 8}, "ground_state": {"method": "r²SCAN+rVV10", "program": "dft", "energy_above_hull_meV_per_atom": 0, "magnetic_order": "none"}, "notes_on_the_results": {"notes": ["The direction of the lowest principal value lies 2° from the normal to b and c.", "The conductivity would be 30% higher without four-phonon scattering, and 2% lower in the relaxation-time approximation.", "Our own correction for the longest sound waves, which phono3py's mesh samples poorly, gives 13% of the conductivity.", "The grains' walls are taken to scatter every phonon. The conductivity in grains includes 0.42 W/(m K) of tunnelling, which was calculated again with the walls' scattering added to the modes' widths. The values by axis within one grain include tunnelling.", "Tunnelling isn't calculated again for the mean values without four-phonon scattering and with one isotope of each element, but is held at 0.42 W/(m K).", "By the fitted force constants, the lowest optical mode at Γ is 76 cm⁻¹, with 75% of its kinetic energy on O (26% on O5 and 13% on O1) and 19% on P (17% on P1); and the lowest mode of the waves that double the cell, at the zone-boundary point q = (1, 0, 0), is 44 cm⁻¹, moving the atoms mostly along b, with 41% of its kinetic energy on O (17% on O6), 37% on Mo and 22% on P (13% on P2). A mode can be low because its atoms are heavy, so these shares needn't show which atom is held most loosely.", "A separate calculation of its harmonic spectrum, by frozen waves, found no imaginary mode at its own wavevectors."]}, "run_times": {"this_property": ["Drawing of randomly displaced supercells: 2 s on 4 vCPUs (AMD EPYC).", "r²SCAN+rVV10 single point, 74 runs: from 6 s (66 atoms, 2×2×2 k-mesh) to 63 s (110 atoms, 12 k-points) on 16 vCPUs, summing to 24 min.", "r²SCAN DFPT permittivity and Born charges with their ground state (22 atoms, 72 k-points, further k-points of its own for the field's response): 1.7 min on 16 vCPUs (AMD EPYC).", "phono3py and FourPhonon, phonon Boltzmann transport with three-phonon scattering and randomly sampled four-phonon processes, after a fit of force constants to given forces (22 atoms, 378 three-phonon q-points): 11 min on 16 vCPUs (AMD EPYC).", "Together these used 9.6 vCPU-hours."]}}